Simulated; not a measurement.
{"series": "Guests put into the same voids of amorphous Ni₆₀Nb₄₀, in which only the guest changes", "guest": "Zn", "host": "amorphous Ni₆₀Nb₄₀", "what": "One extra Zn atom, put in turn into each cell's roomiest void and the roomiest that lies 4.5 Å or more from that, and the lowest way that was found out of the place in which it comes to rest. That can be the site of a host atom, which it has pushed away. These are single hops, often uphill or with neighbours moving too, and not a path across the film.", "method": "Plane-wave PAW DFT in our DFT code, in neutral cells at the host's own lattice, with a Gaussian smearing of 0.1 eV and no vibrational terms. r²SCAN relaxed the atoms to about 0.025 eV/Å, and ran climbing-image elastic bands to 0.06, at the one k-point (¼, ¼, ¼) and without the program's default test that a top has only one unstable direction. Its energies are single points with a search for lower electronic states, on a shifted 2×2×2 mesh, with a smooth cutoff centred on 510 eV, and are extrapolated to no smearing. PBEsol and RPBE have the same structures, scaled to the host's volume in that functional, with no relaxation or search of their own, so a very low barrier can come out negative. They start from r²SCAN's state, or for a foreign guest from V to Ni afresh, with a moment on it.", "search": "The learned potential PET-MAD-S 1.6 let the guest fall, up to six times, to any lower state that it found within 2 Å or behind a barrier under 0.3 eV. It then pulled it in up to 16 directions until it rested in a well 2 Å or more away, and relaxed up to six of those paths. r²SCAN ran up to four of the lowest. From r²SCAN's start, another learned potential then made bands to up to 32 points around the guest, and r²SCAN ran up to three of the lowest. Where r²SCAN met a lower start, both searches proposed again from there, for up to six rounds in all. r²SCAN's lowest band from the last start that moves the guest 1.8 Å or more is given, with any that ends in a well preferred. In 1 of the voids a like guest's result pointed to a much lower path or site, so its path, or its whole structure with this guest in its place, was tried too, with more rounds from any lower start. ", "definitions": "The solution energy is the cell's with the guest, less the host's and that of an atom of the guest's element. Where the host relaxed to a lower state once the guest was taken out, that state is the reference (host_settled_by_eV). The barrier is the path's top over its start, and the top over the element is the sum of those two. Any settling of the glass along the path counts in its top and end. An element's reference is its crystal, relaxed in each functional: hexagonal close-packed Zn. A rate is (kT/h) exp(−barrier/kT), with that prefactor assumed, for a guest that is already at the start. It ignores the hop back, and so is no rate of diffusion. Neighbours lie within 0.45 Å of the sum of the two covalent radii. Charges and volumes are Bader's, and are null where the program warned of unstable basins at or beside the guest, and for Be, whose charges proved erratic. Moments are Hirshfeld's, and in a host that is otherwise no magnet a small one on the cell alone may be an artefact. atoms_near lists those within 3.6 Å of the guest, by their x, y and z from it in Å. band is at the one k-point, and gives each image's distance of the guest from its start in Å, and its energy in eV. Of the other bands, an unfinished one was usually stopped as too high, so its top is no saddle, and one to no well ends under 0.05 eV below its top. band's_warnings are the program's own codes. estimated_change_at_a_relaxed_volume_eV comes from the pressures and the bulk modulus, and isn't included in any value.", "lab_check": "This missed its check. In 16 scored cases in glasses of metals alone, the main method's mean barrier was on average 48% from the measured activation energy of diffusion (Hahn et al., 1987; Dörner and Mehrer, 1991; Sharma et al., 1994; Faupel et al., 2003; Rigoni et al., 2024), and too low in all, where our mark was 20%. So these single hops' barriers and rates shouldn't be taken for those of long-range diffusion. Changes between guests in one glass were off by a mean of 0.18 eV, or 65% of their measured size, and 8 of the 8 over 0.3 eV had the right sign. Ag's mean barrier in CuZr was 32% over a doubtful measurement that we had set aside beforehand. No solution energy was checked.", "known_errors": "Sites differ, so in nitrides and carbides a case's mean solution energy has a standard error of about 0.24 eV (34% of its typical size), and its mean barrier one of 0.23 eV (18%). In other hosts those are 0.16 eV (26%) and 0.18 eV (16%). A missed path leaves a barrier too high, and a missed site leaves a solution energy too high and usually its barrier too low. A settling of the glass that no run exposed counts as binding, and leaves a solution energy too low. The later rounds of the search lowered the first round's top by over 0.1 eV in 161 of 791 voids. In 5% of hops the motion across the top is chiefly the host's, so the barrier of the guest's own step may differ. In 15 cases, a search twice as hard from another seed moved 90 solution energies by a mean of 0.24 eV (31% of their mean size): 22 down and 14 up by over 0.1 eV, and at worst by 2.0. It moved 88 barriers by a mean of 0.29 eV (22% of their mean size): 22 down and 24 up by over 0.1 eV, and at worst by 2.5. It moved those 15 cases' mean barriers by a mean of 0.16 eV (12% of their mean size). Going from the one k-point to the mesh moved 1309 barriers of voids and vacancies by a mean of 0.05 eV (5% of their mean size), and a 3×3×3 mesh then moved 16 voids' barriers by a mean of 0.02 eV (1% of their mean size). VASP's r²SCAN, on the same structures, differed from 23 barriers by a mean of 0.005 eV (0.5% of their mean size). The test of a top's order left 13 voids' barriers unchanged, 12 of them in metallic glasses. Three more, in trial cells of nitrides, gave no comparison, as the repeat found a lower start. No larger cell was tried.", "the_host": {"cells": "3 periodic cells with no surface, chosen from four or five for a low energy and no strong Bragg peak, though so small a cell can be partly ordered or demixed. Learned potentials quenched them from the melt (NEP89, under 1 GPa, at about 1, 2 and 6 K/ps). The learned PET-MAD-S 1.6 annealed each briefly and kept whichever of 580 or more local disturbances, swaps of unlike atoms among them, lowered it, and r²SCAN relaxed it to about zero stress. Such a glass can still settle further, and a deposited film can be more porous, less pure or crystalline.", "atoms_in_a_cell": {"Nb": 40, "Ni": 60}, "in_r²SCAN_without_spin": {"density_g_cm3": 8.9, "one_cell's_rough_bulk_modulus_GPa": 210, "states_at_the_Fermi_level_per_eV_and_atom": 0.9, "mean_Bader_charges_e": {"Nb": 0.94, "Ni": -0.62}}}, "over_the_voids": {"solution_energy_eV": {"count": 6, "mean": {"RPBE": 0.34}, "r²SCAN's_standard_error": 0.28, "methods'_agreement_beyond_0.05_eV": {"on_each_member's_sign": {"agree": 6, "disagree": 0}, "on_each_pair's_order": {"agree": 13, "disagree": 0, "too_close_to_tell": 2}}}, "barrier_eV": {"count": 6, "mean": {"r²SCAN": 1.35, "PBEsol": 1.38, "RPBE": 1.28}, "r²SCAN's_range": [0.74], "r²SCAN's_standard_error": 0.14, "methods'_agreement_beyond_0.05_eV": {"on_each_member's_sign": {"agree": 6, "disagree": 0}, "on_each_pair's_order": {"agree": 12, "disagree": 0, "too_close_to_tell": 3}}}, "top_over_the_element_eV": {"count": 6, "mean": {"r²SCAN": 1.59, "PBEsol": 1.68, "RPBE": 1.62}, "r²SCAN's_range": [1.05, 1.97], "r²SCAN's_standard_error": 0.15, "methods'_agreement_beyond_0.05_eV": {"on_each_member's_sign": {"agree": 6, "disagree": 0}, "on_each_pair's_order": {"agree": 11, "disagree": 0, "too_close_to_tell": 4}}}}, "voids": [{"cell": 1, "took_the_site_of_a_host_atom": "Ni", "doubts": ["Some of these results are doubtful; see the notes after them."], "solution_energy_eV": {"PBEsol": 0.7, "RPBE": 0.67}, "barrier_eV": {"PBEsol": 1.26, "RPBE": 1.18}, "top_over_the_element_eV": {"PBEsol": 1.96, "RPBE": 1.85}, "end_over_start_eV": {"RPBE": 0.49}, "log10_of_the_hop's_rate_per_s": {"100 °C": {"r²SCAN": -3.7, "PBEsol": -4.1, "RPBE": -3.0, "spread": 1.1}, "400 °C": {"r²SCAN": 4.0, "PBEsol": 3.7, "RPBE": 4.3, "spread": 0.6}}, "in_r²SCAN": {"start's_distance_from_the_void_Å": 1.5, "at_the_start": {"neighbours": {"Nb": {"count": 8, "shortest_Å": 2.67, "mean_Å": 2.86}, "Ni": {"count": 4, "shortest_Å": 2.49, "mean_Å": 2.57}}, "charge_e": -0.3, "volume_Å³": 13.8, "moment_μB": 0.0, "atoms_near": "Ni 0.17 -2.27 -1.00; Ni 2.24 0.49 1.16; Ni -1.57 -0.23 2.06; Ni 1.36 1.07 -1.98; Nb 0.99 2.48 -0.07; Nb -2.43 -1.11 -0.44; Nb 2.50 -1.13 -0.54; Nb -2.00 1.89 0.73; Nb -1.03 -0.67 -2.60; Nb 0.44 1.05 2.64; Nb -0.56 -2.43 1.46; Nb -1.27 2.23 -2.01; Ni 1.78 -1.64 2.22"}, "host_atoms_displaced_over_1_Å_at_the_start": {"Nb": 1, "Ni": 5}, "rise_in_the_cell's_pressure_on_insertion_GPa": 2.27, "estimated_change_at_a_relaxed_volume_eV": {"solution_energy": -0.1, "barrier": -0.04}, "at_the_top": {"neighbours": {"Nb": {"count": 6, "shortest_Å": 2.58, "mean_Å": 2.82}, "Ni": {"count": 6, "shortest_Å": 2.28, "mean_Å": 2.5}}, "charge_e": -0.17, "volume_Å³": 12.2, "moment_μB": 0.0, "atoms_near": "Ni -0.97 0.78 -1.90; Ni -0.05 -1.77 -1.62; Ni 1.42 -1.29 1.57; Ni -1.88 0.05 1.63; Ni 2.32 1.09 0.28; Nb 0.20 1.41 2.15; Nb -1.08 -2.26 1.02; Nb 2.36 -0.93 -1.00; Ni 1.41 1.13 -2.12; Nb 0.47 2.76 -0.67; Nb -2.68 -0.97 -0.94; Nb -2.24 2.04 0.19; Ni -0.33 -0.99 3.13"}, "moving_most_across_the_top": "Ni, 2.8 Å from the guest", "at_the_end": {"neighbours": {"Nb": {"count": 4, "shortest_Å": 2.51, "mean_Å": 2.62}, "Ni": {"count": 6, "shortest_Å": 2.26, "mean_Å": 2.42}}, "charge_e": -0.27, "volume_Å³": 11.9, "moment_μB": 0.0}, "jump_Å": 2.63, "neighbours_left_behind": 7, "other_atoms_that_moved_over_1_Å": ["Ni 2.6", "Ni 2.6", "Ni 2.3"], "band": [[0.0, 0.0], [0.2, 0.23], [0.4, 0.33], [0.6, 0.44], [0.7, 0.97], [0.7, 1.28], [0.9, 0.99], [1.2, 0.63], [1.5, 0.88], [2.1, 0.92], [2.6, 0.54]], "other_bands'_tops_eV": ["1.28", "2.21 (unfinished)", "2.41 (unfinished)", "2.59 (unfinished)"], "moved_with_spin": false, "rise_in_the_cell's_pressure_from_start_to_top_GPa": 0.45}, "notes_on_the_results": {"doubts": ["The motion across the top is chiefly that of other atoms, so the barrier of the hopping atom's own step may differ."]}}, {"cell": 1, "solution_energy_eV": {"PBEsol": -0.44, "RPBE": -0.26}, "barrier_eV": {"r²SCAN": 1.57, "PBEsol": 1.62, "RPBE": 1.45}, "top_over_the_element_eV": {"r²SCAN": 1.05, "PBEsol": 1.18, "RPBE": 1.19}, "end_over_start_eV": {"r²SCAN": 1.01, "PBEsol": 0.91, "RPBE": 0.74}, "log10_of_the_hop's_rate_per_s": {"100 °C": {"r²SCAN": -8.4, "PBEsol": -9.1, "RPBE": -6.7, "spread": 2.4}, "400 °C": {"r²SCAN": 1.4, "PBEsol": 1.0, "RPBE": 2.3, "spread": 1.3}}, "in_r²SCAN": {"start's_distance_from_the_void_Å": 0.4, "at_the_start": {"neighbours": {"Nb": {"count": 5, "shortest_Å": 2.72, "mean_Å": 2.89}, "Ni": {"count": 6, "shortest_Å": 2.26, "mean_Å": 2.36}}, "charge_e": -0.1, "volume_Å³": 11.7, "moment_μB": 0.0}, "host_atoms_displaced_over_1_Å_at_the_start": {}, "rise_in_the_cell's_pressure_on_insertion_GPa": 1.91, "estimated_change_at_a_relaxed_volume_eV": {"solution_energy": -0.07, "barrier": -0.07}, "at_the_top": {"neighbours": {"Nb": {"count": 4, "shortest_Å": 2.73, "mean_Å": 2.92}, "Ni": {"count": 7, "shortest_Å": 2.26, "mean_Å": 2.44}}, "charge_e": 0.05, "volume_Å³": 12.0, "moment_μB": 0.0, "atoms_near": "Ni 1.28 0.59 -1.76; Ni -0.21 -2.24 0.41; Ni -0.24 0.11 2.28; Ni -2.03 0.84 0.93; Ni -1.20 0.34 -2.11; Ni 2.44 0.67 0.83; Nb -0.49 2.51 -0.95; Ni 0.11 -1.79 -2.06; Nb 2.26 -1.59 -0.54; Nb -2.68 -1.21 -0.82; Nb 1.57 -1.25 2.34; Nb -2.22 -1.56 2.10"}, "moving_most_across_the_top": "Ni, 2.3 Å from the guest", "at_the_end": {"neighbours": {"Nb": {"count": 6, "shortest_Å": 2.7, "mean_Å": 2.96}, "Ni": {"count": 6, "shortest_Å": 2.36, "mean_Å": 2.55}}, "charge_e": 0.0, "volume_Å³": 12.8, "moment_μB": 0.0}, "jump_Å": 1.96, "neighbours_left_behind": 5, "other_atoms_that_moved_over_1_Å": ["Ni 2.5"], "band": [[0.0, 0.0], [0.2, 0.14], [0.2, 0.49], [0.2, 1.07], [0.3, 1.42], [0.5, 1.55], [0.9, 1.44], [1.4, 1.15], [2.0, 0.91]], "other_bands'_tops_eV": ["1.86", "1.93", "1.93", "1.93 (unfinished)", "2.54 (unfinished)"], "moved_with_spin": false, "rise_in_the_cell's_pressure_from_start_to_top_GPa": 0.72}}, {"cell": 2, "took_the_site_of_a_host_atom": "Nb", "solution_energy_eV": {"r²SCAN": 0.65, "PBEsol": 0.65, "RPBE": 0.61}, "barrier_eV": {"r²SCAN": 1.27, "PBEsol": 1.34, "RPBE": 1.29}, "top_over_the_element_eV": {"r²SCAN": 1.92, "PBEsol": 1.99, "RPBE": 1.89}, "end_over_start_eV": {"r²SCAN": 0.62, "PBEsol": 0.61}, "log10_of_the_hop's_rate_per_s": {"100 °C": {"r²SCAN": -4.3, "PBEsol": -5.2, "RPBE": -4.5, "spread": 0.9}, "400 °C": {"r²SCAN": 3.6, "PBEsol": 3.1, "RPBE": 3.5, "spread": 0.5}}, "in_r²SCAN": {"start's_distance_from_the_void_Å": 1.5, "at_the_start": {"neighbours": {"Nb": {"count": 6, "shortest_Å": 2.61, "mean_Å": 2.72}, "Ni": {"count": 6, "shortest_Å": 2.45, "mean_Å": 2.65}}, "charge_e": -0.31, "volume_Å³": 13.2, "moment_μB": 0.0, "atoms_near": "Ni -1.75 -0.65 -1.59; Ni -2.00 -1.30 0.75; Nb 2.12 0.54 1.42; Ni 2.32 -0.26 -1.16; Nb -2.16 1.54 -0.05; Ni -0.05 2.30 1.35; Nb 0.09 -2.60 -0.63; Nb 1.11 2.32 -0.99; Nb -0.07 -1.53 2.36; Nb 0.38 -0.11 -2.80; Ni -1.42 0.53 2.41; Ni 2.10 -1.77 0.77; Ni -1.29 1.65 -2.58"}, "host_atoms_displaced_over_1_Å_at_the_start": {"Nb": 1, "Ni": 1}, "rise_in_the_cell's_pressure_on_insertion_GPa": 2.12, "estimated_change_at_a_relaxed_volume_eV": {"solution_energy": -0.09, "barrier": -0.06}, "at_the_top": {"neighbours": {"Nb": {"count": 5, "shortest_Å": 2.51, "mean_Å": 2.75}, "Ni": {"count": 4, "shortest_Å": 2.28, "mean_Å": 2.45}}, "charge_e": -0.22, "volume_Å³": 13.4, "moment_μB": 0.0}, "moving_most_across_the_top": "the guest", "at_the_end": {"neighbours": {"Nb": {"count": 4, "shortest_Å": 2.47, "mean_Å": 2.7}, "Ni": {"count": 6, "shortest_Å": 2.34, "mean_Å": 2.5}}, "charge_e": -0.11, "volume_Å³": 12.3, "moment_μB": 0.0}, "jump_Å": 2.58, "neighbours_left_behind": 6, "other_atoms_that_moved_over_1_Å": ["Nb 1.9", "Nb 1.7", "Ni 1.6", "Ni 1.4"], "band": [[0.0, 0.0], [0.1, 0.16], [0.1, 0.48], [0.2, 0.69], [0.5, 0.9], [0.7, 1.07], [1.1, 1.2], [1.3, 1.16], [1.9, 0.92], [2.2, 0.68], [2.6, 0.54]], "other_bands'_tops_eV": ["1.20", "1.35", "1.47 (unfinished)", "1.97 (unfinished)"], "moved_with_spin": false, "rise_in_the_cell's_pressure_from_start_to_top_GPa": 0.61}}, {"cell": 2, "took_the_site_of_a_host_atom": "Nb", "solution_energy_eV": {"PBEsol": 1.31, "RPBE": 1.25}, "barrier_eV": {"r²SCAN": 0.74, "PBEsol": 0.66, "RPBE": 0.63}, "top_over_the_element_eV": {"r²SCAN": 1.97, "PBEsol": 1.97, "RPBE": 1.88}, "end_over_start_eV": {"r²SCAN": -0.31, "PBEsol": -0.36, "RPBE": -0.37}, "log10_of_the_hop's_rate_per_s": {"100 °C": {"r²SCAN": 2.9, "PBEsol": 4.0, "RPBE": 4.4, "spread": 1.5}, "400 °C": {"r²SCAN": 7.6, "PBEsol": 8.2, "RPBE": 8.5, "spread": 0.9}}, "in_r²SCAN": {"start's_distance_from_the_void_Å": 1.4, "at_the_start": {"neighbours": {"Nb": {"count": 6, "shortest_Å": 2.62, "mean_Å": 2.81}, "Ni": {"count": 4, "shortest_Å": 2.3, "mean_Å": 2.43}}, "charge_e": -0.3, "volume_Å³": 13.3, "moment_μB": 0.0, "atoms_near": "Ni 1.36 -1.85 -0.19; Ni -0.16 -0.18 -2.33; Ni -1.13 1.16 1.82; Nb -1.79 1.75 -0.78; Ni 1.06 1.78 -1.61; Nb 0.53 -1.04 2.46; Nb 2.50 0.42 1.08; Nb -2.59 -0.72 0.93; Nb 0.93 2.71 0.69; Nb -1.35 -2.22 -1.41; Ni -0.75 -2.69 1.03; Ni 2.37 -0.28 -2.12; Ni 1.04 1.42 2.93"}, "host_atoms_displaced_over_1_Å_at_the_start": {"Nb": 1, "Ni": 2}, "rise_in_the_cell's_pressure_on_insertion_GPa": 2.53, "estimated_change_at_a_relaxed_volume_eV": {"solution_energy": -0.13, "barrier": 0.0}, "at_the_top": {"neighbours": {"Nb": {"count": 5, "shortest_Å": 2.42, "mean_Å": 2.62}, "Ni": {"count": 5, "shortest_Å": 2.33, "mean_Å": 2.49}}, "charge_e": -0.41, "volume_Å³": 12.8, "moment_μB": 0.0, "atoms_near": "Ni -0.35 -2.29 0.23; Ni -0.86 2.03 0.83; Nb -2.41 -0.19 0.07; Nb 2.01 0.72 -1.17; Nb 1.86 -0.66 1.59; Ni -0.98 -0.82 2.22; Ni 1.70 -1.75 -0.83; Ni 1.34 1.66 1.54; Nb -0.80 2.03 -1.71; Nb -0.72 -1.70 -2.27; Ni 0.59 0.33 -3.27"}, "moving_most_across_the_top": "the guest", "at_the_end": {"neighbours": {"Nb": {"count": 5, "shortest_Å": 2.59, "mean_Å": 2.88}, "Ni": {"count": 7, "shortest_Å": 2.32, "mean_Å": 2.55}}, "charge_e": -0.03, "volume_Å³": 12.3, "moment_μB": 0.0}, "jump_Å": 3.41, "neighbours_left_behind": 7, "other_atoms_that_moved_over_1_Å": ["Nb 2.4", "Ni 1.7", "Ni 1.7", "Ni 1.6", "Ni 1.1", "Ni 1.0"], "band": [[0.0, 0.0], [0.1, 0.31], [0.3, 0.23], [1.0, 0.28], [1.3, 0.74], [2.1, 0.43], [1.9, 0.38], [2.2, -0.16], [1.9, 0.38], [2.6, 0.14], [3.4, -0.34]], "other_bands'_tops_eV": ["1.80", "1.88", "1.82 (unfinished)", "2.15 (unfinished)", "2.67 (unfinished)"], "moved_with_spin": false, "rise_in_the_cell's_pressure_from_start_to_top_GPa": -0.01}}, {"cell": 3, "took_the_site_of_a_host_atom": "Ni", "solution_energy_eV": {"PBEsol": -0.25, "RPBE": -0.13}, "barrier_eV": {"RPBE": 1.52}, "top_over_the_element_eV": {"PBEsol": 1.43, "RPBE": 1.4}, "end_over_start_eV": {"PBEsol": 1.45, "RPBE": 1.32}, "log10_of_the_hop's_rate_per_s": {"100 °C": {"r²SCAN": -9.6, "PBEsol": -9.7, "RPBE": -7.7, "spread": 2.0}, "400 °C": {"r²SCAN": 0.7, "PBEsol": 0.6, "RPBE": 1.7, "spread": 1.1}}, "in_r²SCAN": {"start's_distance_from_the_void_Å": 2.4, "at_the_start": {"neighbours": {"Nb": {"count": 4, "shortest_Å": 2.63, "mean_Å": 2.81}, "Ni": {"count": 7, "shortest_Å": 2.28, "mean_Å": 2.48}}, "charge_e": -0.14, "volume_Å³": 12.4, "moment_μB": 0.0, "atoms_near": "Ni 1.47 1.14 1.32; Ni -2.28 0.52 0.05; Ni -1.33 -1.34 1.45; Ni -0.81 0.75 -2.10; Ni 1.26 1.85 -1.04; Ni -1.02 1.18 2.11; Nb 2.15 -1.13 -1.00; Nb -1.64 -1.79 -1.25; Nb 1.21 -1.19 2.25; Ni 0.44 -2.84 0.48; Nb -0.79 2.96 0.03; Ni 0.67 -2.82 -1.97"}, "host_atoms_displaced_over_1_Å_at_the_start": {"Ni": 1}, "rise_in_the_cell's_pressure_on_insertion_GPa": 1.94, "estimated_change_at_a_relaxed_volume_eV": {"solution_energy": -0.08, "barrier": -0.05}, "at_the_top": {"neighbours": {"Nb": {"count": 5, "shortest_Å": 2.72, "mean_Å": 2.79}, "Ni": {"count": 6, "shortest_Å": 2.35, "mean_Å": 2.44}}, "charge_e": -0.15, "volume_Å³": 12.2, "moment_μB": 0.0, "atoms_near": "Ni -0.91 -1.08 -1.87; Ni 0.70 0.81 2.10; Ni 0.74 -1.82 1.34; Ni 1.14 0.23 -2.22; Ni 2.44 0.11 0.61; Ni -1.45 -0.66 1.96; Nb -1.05 1.50 -2.01; Nb -1.49 1.89 1.32; Nb 1.00 2.57 -0.15; Nb 0.78 -2.46 -1.09; Nb -2.89 -0.51 -0.27; Ni -1.58 -2.50 0.15"}, "moving_most_across_the_top": "Ni, 2.5 Å from the guest", "at_the_end": {"neighbours": {"Nb": {"count": 5, "shortest_Å": 2.68, "mean_Å": 2.73}, "Ni": {"count": 7, "shortest_Å": 2.39, "mean_Å": 2.51}}, "charge_e": -0.24, "volume_Å³": 12.3, "moment_μB": 0.0}, "jump_Å": 2.17, "neighbours_left_behind": 4, "other_atoms_that_moved_over_1_Å": ["Ni 2.4", "Ni 1.8", "Nb 1.0"], "band": [[0.0, 0.0], [0.4, 0.35], [1.1, 0.62], [1.5, 1.42], [1.9, 1.72], [2.1, 1.54], [2.2, 1.45]], "other_bands'_tops_eV": ["1.76", "2.23", "2.12 (unfinished)", "2.29 (unfinished)", "2.36 (unfinished)"], "moved_with_spin": false, "rise_in_the_cell's_pressure_from_start_to_top_GPa": 0.52}}, {"cell": 3, "took_the_site_of_a_host_atom": "Ni", "solution_energy_eV": {"r²SCAN": -0.25, "PBEsol": -0.19, "RPBE": -0.1}, "barrier_eV": {"r²SCAN": 1.64, "PBEsol": 1.74, "RPBE": 1.63}, "top_over_the_element_eV": {"PBEsol": 1.55, "RPBE": 1.53}, "end_over_start_eV": {"r²SCAN": 0.9, "PBEsol": 0.99, "RPBE": 0.96}, "log10_of_the_hop's_rate_per_s": {"100 °C": {"r²SCAN": -9.2, "PBEsol": -10.6, "RPBE": -9.1, "spread": 1.5}, "400 °C": {"r²SCAN": 0.9, "PBEsol": 0.1, "RPBE": 1.0, "spread": 0.9}}, "in_r²SCAN": {"start's_distance_from_the_void_Å": 2.0, "at_the_start": {"neighbours": {"Nb": {"count": 5, "shortest_Å": 2.64, "mean_Å": 2.81}, "Ni": {"count": 5, "shortest_Å": 2.42, "mean_Å": 2.52}}, "charge_e": -0.16, "volume_Å³": 13.4, "moment_μB": 0.0}, "host_atoms_displaced_over_1_Å_at_the_start": {"Ni": 2}, "rise_in_the_cell's_pressure_on_insertion_GPa": 1.99, "estimated_change_at_a_relaxed_volume_eV": {"solution_energy": -0.08, "barrier": -0.08}, "at_the_top": {"neighbours": {"Nb": {"count": 5, "shortest_Å": 2.61, "mean_Å": 2.99}, "Ni": {"count": 5, "shortest_Å": 2.34, "mean_Å": 2.53}}, "charge_e": -0.01, "volume_Å³": 13.9, "moment_μB": 0.0}, "moving_most_across_the_top": "the guest", "at_the_end": {"neighbours": {"Nb": {"count": 6, "shortest_Å": 2.57, "mean_Å": 2.78}, "Ni": {"count": 4, "shortest_Å": 2.26, "mean_Å": 2.48}}, "charge_e": -0.32, "volume_Å³": 13.6, "moment_μB": 0.0}, "jump_Å": 2.77, "neighbours_left_behind": 6, "other_atoms_that_moved_over_1_Å": ["Ni 2.2", "Ni 1.2", "Nb 1.1", "Ni 1.0"], "band": [[0.0, 0.0], [0.0, -0.01], [0.1, 0.39], [0.2, 0.82], [0.6, 1.28], [1.1, 1.58], [1.5, 1.66], [1.9, 1.46], [2.3, 1.22], [2.8, 0.96], [2.8, 0.9]], "other_bands'_tops_eV": ["1.76", "2.17", "2.29", "2.30 (unfinished)"], "moved_with_spin": false, "rise_in_the_cell's_pressure_from_start_to_top_GPa": 0.82}}], "run_times": ["a search for paths on the learned potential PET-MAD-S 1.6 (101 atoms): 2,636 s on 16 vCPUs (Intel Xeon).", "r²SCAN relaxations and elastic bands in our DFT code, for a guest in a void, 15 runs (101 atoms): 32 to 99 s each on one H100.", "searches for saddles and their ends with a learned potential, and not DFT, 7 runs (101 atoms): 42 to 180 s each on one shared H100.", "a search for paths on the learned potential PET-MAD-S 1.6 (101 atoms): 3,326 s on 4 vCPUs (AMD EPYC 9755).", "searches for lower electronic states, and single points in r²SCAN, PBEsol and RPBE, in our DFT code, 6 runs (101 atoms): 111 to 150 s each on one H100.", "r²SCAN relaxation of an element's crystal in our DFT code (2 atoms): 9 s on 8 vCPUs (AMD EPYC).", "PBEsol relaxation of an element's crystal in our DFT code (2 atoms): 6 s on 8 vCPUs (AMD EPYC).", "RPBE relaxation of an element's crystal in our DFT code (2 atoms): 7 s on 8 vCPUs (AMD EPYC).", "searches for lower electronic states, and single points in r²SCAN, PBEsol and RPBE, in our DFT code, 3 runs (100 atoms): 40 to 52 s each on one H200."]}